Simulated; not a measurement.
{"formula": "Zr6PtSn", "space_group": "Pm-3", "property": "relaxed structure and formation energy", "method": {"name": "r²SCAN", "program": "dft", "known_error": "On alloys and other crystals with few anions or none in our tests, it missed measured formation enthalpies by 0.05 eV per atom and volumes by 1.5% on average. Its competing phases and elements may have used one too. Put on one zero, their energies agreed within 0.13 meV per atom in nine of ten, but about one magnetic run in fifty ended in another state."}, "notes": ["A learned potential took the relaxation's first steps, and DFT finished it. No distortion of lower symmetry was looked for, except any that an order of spins or orbitals brings, so the crystal may be unstable against one.", "The values with spin–orbit coupling rest on a further run, with no atom moved. All the others leave it out.", "The hull is built from a list of measured and predicted phases of these elements, in the same method. Most of those were relaxed by a learned potential and then loosely by DFT, which in a few left the potential's cell as it was.", "In our tests the cohesive energies of 22 transition metals missed by 0.4 eV per atom on average, and a compound carries its elements' errors in proportion.", "The states at the Fermi level are averaged over about 0.1 eV.", "The formation energy is relative to ω-Zr (lower in r²SCAN than its usual form), fcc Pt and grey Sn.", "Our list of phases has no other structure of this formula, so none was compared.", "r²SCAN puts grey tin, the reference for Sn, about 0.1 eV per atom too far below white tin, the metal (against the real difference in Mehl et al., arXiv:2010.07168). So a metal's formation energy can be about 0.1 eV too high for each Sn atom, as our fit to measured intermetallics also finds, with a wide scatter. That changes its energy above the hull only where elemental Sn is a competing phase."], "structure": {"cell": {"a": 5.527}, "sites": [["Zr", "6f", 0.2418, 0, 0.5], ["Pt", "1a", 0, 0, 0], ["Sn", "1b", 0.5, 0.5, 0.5]], "relaxed_in": "r²SCAN", "before_relaxation": {"source": "a calculated one from the Alexandria database", "space_group": "Pm-3", "cell": {"a": 5.539}, "sites": [["Zr", "6f", 0.2435, 0, 0.5], ["Pt", "1a", 0, 0, 0], ["Sn", "1b", 0.5, 0.5, 0.5]]}}, "values": {"formation_energy_eV_per_atom": -0.506, "energy_above_hull_meV_per_atom": 22, "cohesive_energy_eV_per_atom": 5.89, "band_gap_eV": 0.0, "states_at_fermi_level_per_eV_per_atom": 1.08, "unenhanced_sommerfeld_coefficient_mJ_per_K2_per_mol_of_atoms": 2.55, "density_g_per_cm3": 8.47, "volume_Å3_per_atom": 21.11, "magnetic_order": "none", "formation_energy_with_spin_orbit_eV_per_atom": -0.508, "band_gap_with_spin_orbit_eV": 0.0, "states_at_fermi_level_with_spin_orbit_per_eV_per_atom": 1.1, "dimensions_of_bonding": 3, "is_polar": false, "nearest_neighbours_Å": {"Zr–Zr": 2.67, "Zr–Pt": 3.07, "Zr–Sn": 3.11}, "neighbours": {"Zr": "10 Zr (1 at 2.67, 1 at 2.85 and 8 at 3.39 Å), 2 Pt at 3.07 Å and 2 Sn at 3.11 Å", "Pt": "12 Zr at 3.07 Å [distorted icosahedron]", "Sn": "12 Zr at 3.11 Å [icosahedron]"}, "lowest_mixture_of_other_formulas": [{"formula": "Zr6PtSn2", "space_group": "P-62m", "share_of_atoms": 0.562, "formation_energy_eV_per_atom": -0.66, "structure_is_from": "OQMD"}, {"formula": "Zr3Pt", "space_group": "I-42m", "share_of_atoms": 0.25, "formation_energy_eV_per_atom": -0.63, "structure_is_from": "our own calculations"}, {"formula": "Zr", "share_of_atoms": 0.188}], "energy_above_that_mixture_meV_per_atom": 22}, "notes_on_the_results": {"notes": ["The relaxed crystal is itself among the listed phases, one from Alexandria.", "No lower state came from starting with parallel or opposed spins."]}, "run_times": {"relaxation_and_ground_state": ["The learned potential PET-MAD, first guess at the structure, which DFT may not use (8 atoms): 11 s on 4 vCPUs (AMD EPYC).", "r²SCAN single point, 12 runs (8 atoms): from 7 s (250 k-points, light settings) to 34 s (250 k-points, spin-polarised, light settings) on 4 vCPUs (AMD EPYC), summing to 3.6 min.", "r²SCAN single point, 5 runs (16 atoms, spin-polarised, light settings): from 9 s (5×5×5 k-mesh) to 33 s (128 k-points) on 16 vCPUs (AMD EPYC), summing to 98 s.", "r²SCAN relaxation (8 atoms, 250 k-points, 5 steps): 16 s on 4 vCPUs (AMD EPYC).", "r²SCAN single point with band energies (8 atoms, 250 k-points, bands at 98 k-points): 16 s on 4 vCPUs (AMD EPYC).", "r²SCAN single point with density of states (8 atoms, 108 k-points, 864-point k-mesh for the density of states): 10 s on 4 vCPUs (AMD EPYC).", "r²SCAN+SOC single point with density of states (8 atoms, 108 k-points, 864-point k-mesh for the density of states): 16 s on 16 vCPUs (AMD EPYC).", "Together these used 48 vCPU-minutes."]}}